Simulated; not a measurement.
{"formula": "CsNdO2", "space_group": "P6_3/mmc", "property": "Seebeck coefficient against doping and temperature", "of": {"carriers": "electrons"}, "method": {"name": "Boltzmann equation at a constant relaxation time, on HSE06's bands without spin–orbit coupling, as our own script fitted them to its levels and r²SCAN's", "program": "Our DFT code and BoltzTraP2 26.3.1", "known_error": "In our only tests with gaps over 1 eV in r²SCAN, on three oxides and TiCoSb, whose gaps reach 2.2 eV, it fell short of all 14 measured coefficients, typically by a third. Those tests were with spin–orbit coupling. Our checks add no k-points between the lines that a note describes, so a value can occasionally be off by several times what they show, above all where many bands cross near an edge, as in a supercell."}, "notes": ["Each mass is that of one parabolic band with as many electrons and the same conductivity or Seebeck coefficient.", "The values without an axis are for grains of all orientations side by side.", "While one sign of carrier conducts, the coefficient depends on how the relaxation time changes with energy, and not on its length. The second set of values has scattering in proportion to the density of states, which in doped crystals missed measurements by more, nearly always falling short, and sometimes had the wrong sign.", "The highest power factor is sought among the dopings of 10¹⁷ to 10²¹ per cm³ that give the coefficient the carriers' own sign, and leave the Fermi level within 0.5 eV of the gap.", "Doping only moves the Fermi level in the static crystal's bands, which is crude at 10²¹ per cm³. Phonon drag and polarons are left out, and whether the crystal can be so doped or so heated isn't calculated.", "The remaining notes are on the crystal's structure and ground state.", "Nd is calculated as trivalent, with its 4f electrons held in the core, so their moment and levels are left out. Its PAW file is pslibrary's, regenerated with an added f projector that was set by agreement with VASP.", "The gap in r²SCAN is usually too narrow, but the 4f levels that are left out, above all Pr's and Tb's, can really lie inside a wide gap, and make the real one narrower still."], "caution": "Some of these results are doubtful; see the notes after them.", "values": {"net_doping_per_cm3": [1e+18, 1e+19, 1e+20, 1e+21], "seebeck_coefficient_microvolt_per_K": {"300 K": [-515, -319, -140, -37], "600 K": [-606, -409, -218, -72], "900 K": [-660, -462, -268, -102]}, "seebeck_coefficient_with_scattering_by_density_of_states_microvolt_per_K": {"300 K": [-470, -275, -105, -21], "600 K": [-560, -363, -176, -46], "900 K": [-612, -415, -222, -69]}, "seebeck_coefficient_by_axis_microvolt_per_K": {"a": {"300 K": [-515, -319, -140, -37], "600 K": [-606, -409, -218, -73], "900 K": [-660, -462, -268, -104]}, "c": {"300 K": [-515, -319, -140, -35], "600 K": [-607, -410, -219, -69], "900 K": [-660, -462, -268, -97]}}, "conductivity_over_relaxation_time_1e18_per_ohm_m_s": {"300 K": [0.056, 0.56, 5.5, 53], "600 K": [0.055, 0.55, 5.4, 53], "900 K": [0.054, 0.54, 5.4, 52]}, "conductivity_over_relaxation_time_by_axis_1e18_per_ohm_m_s": {"a": {"300 K": [0.062, 0.62, 6.2, 59], "600 K": [0.061, 0.61, 6.1, 59], "900 K": [0.06, 0.6, 6.0, 59]}, "c": {"300 K": [0.042, 0.42, 4.2, 42], "600 K": [0.042, 0.42, 4.1, 41], "900 K": [0.041, 0.41, 4.1, 40]}}, "fermi_level_above_the_conduction_band_bottom_eV": {"300 K": [-0.09, -0.03, 0.05, 0.29], "600 K": [-0.24, -0.11, 0.02, 0.29], "900 K": [-0.4, -0.22, -0.03, 0.27]}, "conductivity_mass_in_electron_masses": {"300 K": [0.51, 0.51, 0.51, 0.53], "600 K": [0.52, 0.52, 0.52, 0.53], "900 K": [0.52, 0.52, 0.52, 0.54]}, "seebeck_mass_in_electron_masses": {"300 K": [1.2, 1.2, 1.2, 1.2], "600 K": [1.2, 1.2, 1.2, 1.2], "900 K": [1.2, 1.2, 1.2, 1.2]}, "highest_power_factor_over_relaxation_time_1e10_W_per_m_K2_s": {"300 K": 11, "600 K": 31, "900 K": 56}, "doping_at_that_power_factor_per_cm3": {"300 K": 1e+20, "600 K": 4e+20, "900 K": 6e+20}, "seebeck_coefficient_at_that_power_factor_microvolt_per_K": {"300 K": -130, "600 K": -128, "900 K": -132}, "gap_of_these_bands_eV": 4.25}, "structure": {"cell": {"a": 3.684, "c": 13.791}, "sites": [["Cs", "2c", "1/3", "2/3", 0.25], ["Nd", "2a", 0, 0, 0], ["O", "4f", "1/3", "2/3", 0.5855]], "relaxed_in": "r²SCAN", "starting_structure": "a measured one from the Crystallography Open Database"}, "ground_state": {"method": "r²SCAN", "program": "our DFT code", "energy_above_hull_meV_per_atom": 0, "magnetic_order_without_4f_moments": "none"}, "notes_on_the_results": {"notes": ["The bands are r²SCAN's, corrected by a fit to HSE06's own levels at 58 k-points. Near the edges the fit misses a point that is left out of it by about 2 meV, on average.", "The bands have a gap of 4.25 eV, against a gap of 3.36 eV in r²SCAN. The 4f electrons of Nd are held in the core. That leaves out their moments, which would scatter the carriers, and their levels, which may lie in the gap and trap them.", "These bands leave out spin–orbit coupling, which our DFT code can't give with the PAW files that we made to hold 4f in the core. It would change the coefficient wherever it splits or moves a band's edge. In VASP's r²SCAN, the bands have a gap of 3.34 eV with it, and a gap of 3.38 eV without.", "The sums count the calculated bands' states within 1.2 eV of the band edges, with BoltzTraP2's limit on the Fermi function's argument (fd._FD_XMAX) set to 60. For the second set, our script finds the mean squared velocity at each energy in bins of 0.005 meV, on up to eight randomly shifted k-meshes.", "BoltzTraP2 interpolated the bands from 182 k-points that symmetry leaves distinct, and misses further points near the edges by about 4 meV. The crystal's lattice planes lie up to 13.8 Å apart, so each k-point near a band edge was put on a line of 12 across the zone, at right angles to those planes. As a check, the sums were repeated with lines of half as many, and with a Fourier series that is smoother from one line to the next, each time with other random shifts. That changes the given tables of Seebeck coefficients and conductivities by 4% or less, with a coefficient's size taken as at least 86 μV/K and at most 500.", "The remaining notes are on the crystal's structure and ground state.", "Only estimates put some other structures of this formula higher, so one may still be lower. They rest partly on a stored DFT result in VASP's r²SCAN, shifted by a fit to the scale of our DFT code's r²SCAN, and partly on a structure that a learned potential relaxed, and DFT didn't."]}, "run_times": {"this_property": ["Our DFT code, r²SCAN single point with band energies, 5 runs (8 atoms, 72 k-points): from 8 s (bands at 10 k-points) to 15 s (bands at 73 k-points) on 4 vCPUs (AMD EPYC), summing to 50 s.", "Gaussian-process model of a hybrid's correction to the bands, 3 runs: 1 to 2 s each on 4 vCPUs (AMD EPYC), summing to 4 s.", "Our DFT code, HSE06 single point with band energies, 2 runs (8 atoms, 50 k-points, light settings): 3.0 min (bands at 20 k-points) and 3.2 min (bands at 28 k-points) on 16 vCPUs (AMD EPYC).", "Our DFT code, r²SCAN single point with band energies (8 atoms, 72 k-points, bands at 98 k-points): 18 s on 16 vCPUs (Intel Xeon).", "BoltzTraP2, band interpolation and Boltzmann transport, 3 runs (8 atoms, 11 bands): from 29 s (131 irreducible k-points) to 31 s (182 irreducible k-points) on 4 vCPUs (Intel Xeon), summing to 90 s.", "Together these used 1.9 vCPU-hours."]}}